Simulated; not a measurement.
{"formula": "Ti3NbNi12", "space_group": "P4/mmm", "property": "plasma frequency and Fermi velocity", "method": {"name": "r²SCAN", "program": "The DFT code and BoltzTraP2 26.3.1", "known_error": "In our tests on 28 metals, its plasma frequencies missed the measured ones by 13% in the median and were mostly too high, most of all in the magnets Fe and FeSn, at 1.7 and 2.6 times the measured."}, "notes": ["BoltzTraP2 interpolated the bands from 1805 irreducible k-points. The sums over the Fermi surface are at 300 K, without spin–orbit coupling. The plasma frequency is Drude's, unscreened. All electrons are taken to have one mean free path λ, which isn't calculated. Correlations that make electrons heavier are left out."], "structure": {"cell": {"a": 3.592, "c": 14.371}, "sites": [["Ti", "1a", 0, 0, 0], ["Ti", "2g", 0, 0, 0.246], ["Nb", "1b", 0, 0, 0.5], ["Ni", "1c", 0.5, 0.5, 0], ["Ni", "1d", 0.5, 0.5, 0.5], ["Ni", "2h", 0.5, 0.5, 0.2481], ["Ni", "4i", 0, 0.5, 0.1236], ["Ni", "4i", 0, 0.5, 0.3718]], "relaxed_in": "r²SCAN", "starting_structure": "a calculated one from the Alexandria database"}, "values": {"plasma_frequency_eV": 2.53, "rms_fermi_velocity_1e5_m_per_s": 1.98, "resistivity_times_mean_free_path_1e-16_ohm_m2": 18.4, "lowest_plasma_frequency_eV": 1.91, "highest_plasma_frequency_eV": 2.8, "resistivity_times_mean_free_path_along_best_axis_1e-16_ohm_m2": 14.8, "resistivity_times_mean_free_path_along_worst_axis_1e-16_ohm_m2": 35.7}, "ground_state": {"method": "r²SCAN", "program": "dft", "energy_above_hull_meV_per_atom": 58, "magnetic_order": "none"}, "notes_on_the_results": {"notes": ["The plasma frequency is 2.80 eV in the ab plane and 1.91 along c, with a root mean square of 2.53. On their own k-mesh, these sums have 0.72 states per eV and atom at the Fermi level.", "The resistivity times λ is 14.8 × 10⁻¹⁶ Ω m² in the ab plane and 35.7 along c, with a harmonic mean of 18.4."]}, "run_times": {"this_property": ["r²SCAN single point with band energies, 13 runs (16 atoms, 256 k-points): from 12 s (bands at 56 k-points) to 45 s (bands at 320 k-points) on 16 vCPUs (Intel Xeon), summing to 6.8 min.", "BoltzTraP2, band interpolation and Boltzmann transport, 5 runs (16 atoms): from 10 s (13 bands, 56 irreducible k-points) to 37 s (14 bands, 1,805 irreducible k-points) on 4 vCPUs (Intel Xeon), summing to 91 s.", "Together these used 1.9 vCPU-hours."]}}